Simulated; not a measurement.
{"formula": "C13H10F3NO2", "space_group": "P-1", "property": "refractive index and optical absorption", "method": {"name": "r²SCAN+rVV10 by independent particles, moved to HSE06's gap, without excitons, local fields, phonons or spin–orbit coupling", "program": "dft", "known_error": "In our tests on three crystals of molecules or rare-gas atoms the refractive index was 6 to 9% too high, partly because their relaxed cells are denser than the measured ones."}, "notes": ["Local fields, which are strong in a molecule or a molecular ion, would lower the index most along its bonds, and can halve the birefringence, though they hardly changed a carbonate's.", "The onsets rest on HSE06's gap, which is too narrow in such crystals, and leave out excitons, which lower a real edge and so take back much of that error, or reverse it. In our two tests, that gap lay 0.3 and 0.4 eV above the measured edge of absorption.", "Coordinates of k are in the reciprocal axes of the conventional cell."], "caution": "The crystal's structure or ground state is in some doubt; see the notes after the results.", "values": {"refractive_index_at_long_wavelengths": 1.92, "electronic_permittivity": 3.68, "refractive_index_at_589_nm": 2.21, "refractive_index_at_589_nm_by_polarisation": {"at 44° from a": 1.55, "at 50° from b": 1.87, "at 44° from b": 2.97}, "birefringence_at_long_wavelengths": 0.798, "birefringence_at_589_nm": 1.412, "abbe_number": null, "onset_of_direct_absorption_at_1_per_μm_eV": 2.52, "onset_above_band_gap_eV": 0.16, "onset_of_direct_absorption_at_10_per_μm_eV": 2.52, "direct_absorption_at_589_nm_per_μm": 0, "efficiency_of_an_ideal_solar_cell_0.5_μm_thick_by_direct_absorption_percent": 10.7}, "structure": {"cell": {"a": 4.568, "b": 10.524, "c": 11.766, "alpha": 112.09, "beta": 97.17, "gamma": 88.79}, "sites": [["C", "2i", 0.0493, 0.3868, 0.2068], ["C", "2i", -0.0197, 0.474, 0.6947], ["C", "2i", 0.1176, 0.7702, 0.3908], ["C", "2i", 0.1632, 0.6412, 0.2993], ["C", "2i", 0.16, 0.4607, 0.6068], ["C", "2i", 0.2088, 0.3285, 0.5167], ["C", "2i", 0.2357, 0.8902, 0.3927], ["C", "2i", 0.3487, 0.987, 0.8034], ["C", "2i", 0.3402, 0.6405, 0.2088], ["C", "2i", 0.3617, 0.2423, 0.8918], ["C", "2i", 0.4197, 0.1137, 0.9207], ["C", "2i", 0.4023, 0.8873, 0.2993], ["C", "2i", 0.4596, 0.7584, 0.207], ["H", "2i", 0.1091, 0.9759, 0.7755], ["H", "2i", 0.126, 0.2443, 0.8608], ["H", "2i", 0.1956, 0.9871, 0.464], ["H", "2i", 0.2845, 0.1109, 0.9901], ["H", "2i", 0.2807, 0.5464, 0.6036], ["H", "2i", 0.4207, 0.8943, 0.818], ["H", "2i", 0.3809, 0.5441, 0.1362], ["H", "2i", 0.414, 0.3351, 0.974], ["H", "2i", 0.3485, 0.8859, 0.0413], ["H", "2i", 0.5523, 0.9035, 0.6405], ["O", "2i", 0.0541, 0.2185, 0.519], ["O", "2i", 0.375, 0.3022, 0.4376], ["N", "2i", 0.4972, 0.9945, 0.7037], ["F", "2i", 0.0763, 0.6165, 0.9053], ["F", "2i", 0.0812, 0.7138, 0.7731], ["F", "2i", 0.3328, 0.3526, 0.1946]], "relaxed_in": "r²SCAN+rVV10", "starting_structure": "a measured one from the Crystallography Open Database"}, "ground_state": {"method": "r²SCAN+rVV10", "program": "dft", "energy_above_hull_meV_per_atom": 259, "magnetic_order": "none"}, "notes_on_the_results": {"notes": ["Every transition is moved up by 0.60 eV, which makes the least direct gap 2.52 eV, as in HSE06. The band gap in HSE06 is 2.36 eV, and without phonons nothing is absorbed between the two.", "The transition across r²SCAN+rVV10's least direct gap, at the zone-boundary point k = (0.5, 0, −0.5), is allowed: its Kane energy 2|p|²/m is 1.11 eV, as a mean over polarisations.", "Some polarisation reaches 1 per μm at 2.52 eV, and at 4.26 eV all of them do, a spread of 1.75 eV. The first polarisation lies at 45° from b and the last at 37° from c, 72° apart. In between, the strongest absorption falls back to 0.00 per μm, at 3.63 eV.", "Up to 10 eV, the mean ε₂, smoothed by 0.1 eV, has 5 peaks, of which the lowest in energy and the most prominent are 5.6 at 2.7 eV, 3.0 at 4.9 eV, 3.8 at 6.0 eV and 0.98 at 8.2 eV.", "The mean index rises by 1.2342 from 656 to 486 nm, for an Abbe number of 1.0, which doesn't count, since the crystal absorbs at or near those wavelengths.", "Sunlight (AM1.5G) offers 8.1 mA/cm² above the band gap of 2.36 eV, of which a film 500 nm thick on a mirror, with no reflection at its front, absorbs 5.7 by direct transitions. With only the radiative loss of a perfect absorber with that gap, a film's efficiency would be 10.7%.", "The remaining notes are on the crystal's structure and ground state.", "The crystal's relaxation moved far from the starting structure.", "Its volume ends 8% smaller than in the measured structure from which it began. The calculation leaves out thermal and zero-point expansion.", "In our tests on crystals of molecules, so narrow a gap in r²SCAN+rVV10 was typically 25 to 40% narrower than HSE06's, which may itself be too narrow."]}, "run_times": {"this_property": ["HSE06 single point with band energies (58 atoms, 20 k-points, bands at 6 k-points): 54 s on 32 vCPUs (Intel Xeon).", "r²SCAN+rVV10 single point with independent-particle optics (58 atoms, 36 k-points, 18-point k-mesh for the optics, 232 bands, k·p interpolation between the k-points): 31 s on 16 vCPUs (AMD EPYC).", "r²SCAN+rVV10 single point with independent-particle optics (58 atoms, 36 k-points, 1 k-point for the optics, 74 empty bands): 34 s on 16 vCPUs (Intel Xeon).", "Together these used 46 vCPU-minutes."]}}